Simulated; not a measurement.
{"formula": "Mg4Pd2InGa", "space_group": "P-6m2", "property": "plasma frequency and Fermi velocity", "method": {"name": "r²SCAN", "program": "The DFT code and BoltzTraP2 26.3.1", "known_error": "In our tests on 28 metals, its plasma frequencies missed the measured ones by 13% in the median and were mostly too high, most of all in the magnets Fe and FeSn, at 1.7 and 2.6 times the measured."}, "notes": ["BoltzTraP2 interpolated the bands from 680 irreducible k-points. The sums over the Fermi surface are at 300 K, without spin–orbit coupling. The plasma frequency is Drude's, unscreened. All electrons are taken to have one mean free path λ, which isn't calculated. Correlations that make electrons heavier are left out."], "structure": {"cell": {"a": 4.523, "c": 8.548}, "sites": [["Mg", "2g", 0, 0, 0.3333], ["Mg", "2h", "1/3", "2/3", 0.1722], ["Pd", "1a", 0, 0, 0], ["Pd", "1d", "1/3", "2/3", 0.5], ["In", "1e", "2/3", "1/3", 0], ["Ga", "1f", "2/3", "1/3", 0.5]], "relaxed_in": "r²SCAN", "starting_structure": "a calculated one from the Open Quantum Materials Database"}, "values": {"plasma_frequency_eV": 5.94, "rms_fermi_velocity_1e5_m_per_s": 8.95, "resistivity_times_mean_free_path_1e-16_ohm_m2": 13.3, "lowest_plasma_frequency_eV": 4.21, "highest_plasma_frequency_eV": 6.64, "resistivity_times_mean_free_path_along_best_axis_1e-16_ohm_m2": 11.2, "resistivity_times_mean_free_path_along_worst_axis_1e-16_ohm_m2": 21.2}, "ground_state": {"method": "r²SCAN", "program": "dft", "energy_above_hull_meV_per_atom": 26, "magnetic_order": "none"}, "notes_on_the_results": {"notes": ["The plasma frequency is 6.64 eV in the ab plane and 4.21 along c, with a root mean square of 5.94. On their own k-mesh, these sums have 0.32 states per eV and atom at the Fermi level.", "The resistivity times λ is 11.2 × 10⁻¹⁶ Ω m² in the ab plane and 21.2 along c, with a harmonic mean of 13.3."]}, "run_times": {"this_property": ["r²SCAN single point with band energies, 2 runs (8 atoms, 405 k-points): 14 s (bands at 56 k-points) and 27 s (bands at 135 k-points) on 4 vCPUs (AMD EPYC).", "r²SCAN single point with band energies, 5 runs (8 atoms, 405 k-points): from 8 s (bands at 264 k-points) to 19 s (bands at 320 k-points) on 16 vCPUs (AMD EPYC), summing to 77 s.", "BoltzTraP2, band interpolation and Boltzmann transport, 4 runs (8 atoms, 6 bands): from 13 s (264 irreducible k-points) to 16 s (680 irreducible k-points) on 4 vCPUs (Intel Xeon), summing to 59 s.", "Together these used 27 vCPU-minutes."]}}